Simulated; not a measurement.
{"fragment": "(CH3)2NNH2", "formula": "C2H8N2", "covered_by": "chd*, 3 in the cell, or 1.9 a nm²", "abbreviations": {"chd": "1,3-cyclohexadiene, C6H8"}, "face": "Ru(0001)", "about": "Part of a network of reactions for the thermal atomic layer deposition of Ru on itself. The slab was cut from the crystal at rev-vdW-DF2's lattice (a = 2.711, c = 4.276 Å), and is 6.4 Å thick, with its lowest 50% of atoms held. In rev-vdW-DF2's tests of this slab with Cl, CO and an adatom, a finer k-mesh than the energies' moved an energy of adsorption by up to 0.01 eV (0.5%), a wider cell (where the site was the same) by 0.01 eV (0.6%), and more held layers by 0.07 eV (3.3%), where the percentages are of those energies' mean size.", "method": "Plane-wave PAW DFT in our DFT code. rev-vdW-DF2 made the structures and vibrations, from starts that learned potentials proposed, and r²SCAN+rVV10, optB88-vdW and RPBE are single points on those structures. optB88-vdW is close kin to rev-vdW-DF2, so their agreement shows little. RPBE has no dispersion, so it binds large fragments too weakly, to the slab and to each other. A star marks what is adsorbed. Energies are electronic, with no zero-point energy unless they say so. PET-MAD ran with D3 dispersion. The slab is Ru100, with its lowest 50 atoms held, in a cell of 1.59 nm² by 22.5 Å, with a dipole correction. Its k-mesh is 2×2 shifted for structures and 3×3 shifted for energies, which are extrapolated from a Gaussian smearing of 0.2 eV. Each energy had a search for lower electronic states. rev-vdW-DF2's also tested for a magnet, and the other methods have spin only where it found one. In a bond or a structure the slab's atoms are marked (s) and the layer's (l), and z is from the slab's highest atom under the layer alone. Atoms count as bonded within 1.22 times the sum of their covalent radii plus 0.1 Å, and hollows of different stacking aren't told apart. Wavenumbers are with the slab held still, so by the reduced mass the stretch of a bond to one of its atoms is too low, by up to about half where that atom is much the lighter. The layer is held still too, so the stretch of a heavy atom's bond to one of its light atoms can be several times too low. The layer's copies are spectators, and whatever the equation names is added to them. Every structure has that same count, which stay whole on the slab but are arranged anew, and its energy is taken against the layer alone, as its own search arranged it, which needn't be the lowest way. What is added can squeeze the spectators into the rest of a small cell, which can cost more than on a wide face at this coverage. Only a metal atom that is added, bare or in a complex, may bond to spectators, and not if one of its ligands is their like. Any other bond to one counts as another species, and so as another step. Whether such a layer would form, or last at a process's temperature, isn't tested here.", "the_layer_alone_in_rev-vdW-DF2": {"copies_by_their_bonds": {"C to 1 Ru (×3); C to 2 Ru; H to 1 Ru": 3}}, "known_errors": ["Against 9 binding energies of H, O and small molecules on Ru, Rh and Ir, derived from measurements, the mean absolute error was 0.33 eV (29% of the mean size) in rev-vdW-DF2, 0.49 (43%) in r²SCAN+rVV10, 0.33 (29%) in optB88-vdW and 0.29 (25%) in RPBE. In rev-vdW-DF2, all of them were too strong. RPBE's error is mostly that of NH₃ and two alkanes, which it binds too weakly or not at all. In rev-vdW-DF2, 7 differences between them of over 0.2 eV (0.61 on average) were 25% off, and 100% had the right sign. So rev-vdW-DF2 missed our pass mark (0.2 eV and 25%, with differences under 50% off and 85% right in sign). Trends between faces are barely tested. No measured case had a halogen, a precursor or a large ligand, or was on Mo or a compound.", "That check is of clean faces. Among spectators only two values were checked, water's binding among O on Ru and CO's barrier to burning among O on Rh (with 0.44 of a layer, against the measured 0.5), and the mean absolute error was 0.18 eV (20% of the mean size) in rev-vdW-DF2, 0.33 (37%) in r²SCAN+rVV10, 0.18 (21%) in optB88-vdW and 0.27 (30%) in RPBE. These are too few for a pass.", "A lower arrangement may exist. A fragment that is no step's reactant has seldom had such a start.", "Of 161 random states and tops on covered faces, a search twice as long from another seed found one lower by over 0.1 eV for 29 (18%), by 1.12 eV at most, and only a higher one for 25. It found one for 1 of the 2 that had none.", "In 14 random cases with no spin in the narrower cells, VASP's r²SCAN+rVV10 gave the saddles' heights over their two ends within 0.008 eV of this program's on average (1.0% of their mean size), and 0.04 eV at worst."], "search": "The learned potential PET-MAD relaxed 73 starts, and then 32 changes to the lowest. Another learned potential relaxed the lowest again. DFT relaxed 4 of the proposed structures.", "reaction": "(CH3)2NNH2(g) → (CH3)2NNH2*", "its_energy_eV": {"covered": {"rev-vdW-DF2": -1.28, "r²SCAN+rVV10": -1.37, "optB88-vdW": -1.39, "RPBE": 0.17, "range": "1.56 eV, 148% of their mean size (0.11 eV without RPBE)", "signs": "differ, but only by RPBE's"}, "clean": {"rev-vdW-DF2": -1.81, "r²SCAN+rVV10": -2.06, "optB88-vdW": -1.81, "RPBE": -0.49}}, "rise_from_the_clean_face_eV": {"rev-vdW-DF2": 0.52, "r²SCAN+rVV10": 0.69, "optB88-vdW": 0.42, "RPBE": 0.66, "range": "0.27 eV, 47% of their mean size (0.27 eV without RPBE)", "signs": "agree"}, "in_rev-vdW-DF2": {"bonded": "N to 1 Ru (×2)", "bonded_on_the_clean_face": "N to 1 Ru (×2)", "bonds_to_the_slab_Å": {"N5–Ru(s)": [2.34], "N10–Ru(s)": [2.2]}, "own_bonds_Å": {"C1–N5": 1.47, "N5–C6": 1.48, "N5–N10": 1.48}, "bader_charge_e": 0.13, "bader_charges_e": {"C1": 0.28, "N5": -0.65, "C6": 0.28, "N10": -0.69}, "work_function_eV": {"the_layer_alone": 3.68, "with_it": 3.3}, "wavenumbers_cm-1": "68 99 104 185 203 273 289 353 392 428 496 520 757 910 981 1038 1068 1086 1153 1190 1283 1366 1386 1396 1403 1417 1432 1533 2842 2880 2905 2964 3020 3023 3223 3319", "to_the_nearest_spectators_Å": ["H11–H(l) 2.20", "H9–H(l) 2.58", "H2–H(l) 2.58"], "structure_Å": "C1 0.00 0.00 2.82; H2 -0.93 0.07 2.23; H3 0.31 -1.05 2.83; H4 -0.18 0.36 3.86; N5 1.06 0.79 2.17; C6 2.26 0.80 3.03; H7 2.64 -0.24 3.08; H8 2.03 1.18 4.04; H9 3.04 1.41 2.54; N10 0.55 2.17 2.02; H11 -0.19 2.36 2.71; H12 1.33 2.82 2.20; Ru(s) 1.44 0.24 -0.07; Ru(s) 0.13 2.57 -0.10; H(l) -1.95 3.58 2.23; H(l) 4.11 3.75 2.45; H(l) -3.12 1.44 2.25"}, "notes": ["Some of the clean face's values are from a cell of another width."], "run_times": ["a search for a fragment's layers with the learned potential PET-MAD (226 atoms): 4,389 s on 16 vCPUs (AMD EPYC).", "anneals by molecular dynamics, and relaxations with a learned potential, and not DFT (142 atoms): 111 s on one shared H100.", "relaxations with a learned potential, and not DFT, 2 runs (142 to 154 atoms): 1 to 2 s each on one shared H100.", "rev-vdW-DF2 relaxation of a slab in our DFT code, 8 runs (142 to 154 atoms): 220 to 888 s each on 16 vCPUs (AMD EPYC, Intel Xeon).", "rev-vdW-DF2 single point on a slab in our DFT code, with a search for lower electronic states, 4 runs (142 to 154 atoms): 122 to 1,234 s each on 16 vCPUs (AMD EPYC, Intel Xeon).", "a search for a fragment's poses with the learned potential PET-MAD (112 atoms): 613 s on 16 vCPUs (AMD EPYC).", "a search for a fragment's poses among spectators with the learned potential PET-MAD (154 atoms): 933 s on 16 vCPUs (Intel Xeon).", "r²SCAN+rVV10 single point on a slab in our DFT code, with a search for lower electronic states, 2 runs (142 to 154 atoms): 319 to 384 s each on 16 vCPUs (AMD EPYC).", "optB88-vdW single point on a slab in our DFT code, with a search for lower electronic states, 2 runs (142 to 154 atoms): 143 to 256 s each on 16 vCPUs (Intel Xeon).", "RPBE single point on a slab in our DFT code, with a search for lower electronic states, 2 runs (142 to 154 atoms): 156 to 170 s each on 16 vCPUs (AMD EPYC, Intel Xeon).", "rev-vdW-DF2 force constants of an adsorbate by finite differences in our DFT code, 2 runs (154 atoms): 1,557 to 2,723 s each on 16 vCPUs (AMD EPYC, Intel Xeon)."]}